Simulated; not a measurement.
{"formula": "C10H7ClO", "space_group": "Pna2_1", "property": "Bader charges", "method": {"name": "r²SCAN+rVV10, with Bader's analysis of the density", "program": "our DFT code", "known_error": "In our tests on over 100 crystals, our DFT code's and VASP's mean charges of an element differed by 0.01 e in the median, and by about 0.3 e at most, in perchlorates, where our DFT code's match a calculation with all the electrons."}, "notes": ["Sites are numbered by element in the order of the structure's list, and are given only where an element's atoms differ by 0.05 e or more.", "A Bader charge is not an oxidation state: in a salt it's usually smaller, and in an alloy it also counts how the atoms share the space.", "Our own script averages the atoms' charges, and gives any maximum of the density on a bond between two like atoms of a non-metal or metalloid to those atoms.", "The remaining notes are on the crystal's structure and ground state.", "In a crystal of molecules, the gap in r²SCAN+rVV10 was typically 35 to 45% narrower than by G₀W₀ in our tests."], "values": {"mean_charges_e": {"C": 0.05, "H": 0.15, "O": -1.22, "Cl": -0.27}, "charges_of_unlike_sites_e": {"C1": 0.0, "C2": -0.03, "C3": 0.03, "C4": 0.48, "C5": -0.03, "C6": -0.03, "C7": 0.04, "C8": 0.01, "C9": -0.03, "C10": 0.03, "H1": 0.07, "H2": 0.05, "H3": 0.64, "H4": 0.07, "H5": 0.06, "H6": 0.06, "H7": 0.08}, "mean_basin_volumes_Å3": {"C": 10.3, "H": 5.8, "O": 15.9, "Cl": 31.0}}, "structure": {"cell": {"a": 11.571, "b": 16.716, "c": 3.941}, "sites": [["C", "4a", 0.0522, 0.1524, 0], ["C", "4a", 0.0704, 0.6073, 0.1158], ["C", "4a", 0.0955, 0.2288, 0.0779], ["C", "4a", 0.1131, 0.0857, 0.0968], ["C", "4a", 0.1175, 0.531, 0.0549], ["C", "4a", 0.1289, 0.6751, 0.02], ["C", "4a", 0.1982, 0.237, 0.2475], ["C", "4a", 0.2184, 0.092, 0.2779], ["C", "4a", 0.2206, 0.5235, 0.8858], ["C", "4a", 0.2363, 0.6697, 0.8518], ["H", "4a", 0.029, 0.8537, 0.365], ["H", "4a", -0.013, 0.612, 0.2394], ["H", "4a", 0.0173, 0.0111, 0.8418], ["H", "4a", 0.0469, 0.2814, 0.0064], ["H", "4a", 0.0718, 0.4783, 0.1418], ["H", "4a", 0.0932, 0.7338, 0.0698], ["H", "4a", 0.2437, 0.965, 0.3331], ["O", "4a", 0.0743, 0.0098, 0.0293], ["Cl", "4a", 0.2522, 0.833, 0.8383]], "relaxed_in": "r²SCAN+rVV10", "starting_structure": "a measured one from the Crystallography Open Database"}, "ground_state": {"method": "r²SCAN+rVV10", "program": "our DFT code", "energy_above_hull_meV_per_atom": 195, "magnetic_order": "none"}, "notes_on_the_results": {"notes": ["The remaining notes are on the crystal's structure and ground state.", "Its volume ends 8% smaller than in the measured structure from which it began. The calculation leaves out thermal and zero-point expansion."]}, "run_times": {"this_property": ["Our DFT code, r²SCAN+rVV10 single point with Bader charges (76 atoms, 60 k-points): 77 s on 16 vCPUs (Intel Xeon)."]}}